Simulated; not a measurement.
{"formula": "BaSrAg5Al5", "space_group": "Amm2", "property": "Bader charges", "method": {"name": "r²SCAN, with Bader's analysis of the density", "program": "our DFT code", "known_error": "In our tests on over 100 crystals, our DFT code's and VASP's mean charges of an element differed by 0.01 e in the median, and by about 0.3 e at most, in perchlorates, where our DFT code's match a calculation with all the electrons."}, "notes": ["Sites are numbered by element in the order of the structure's list, and are given only where an element's atoms differ by 0.05 e or more.", "A Bader charge is not an oxidation state: in a salt it's usually smaller, and in an alloy it also counts how the atoms share the space.", "Our own script averages the atoms' charges, and gives any maximum of the density on a bond between two like atoms of a non-metal or metalloid to those atoms.", "Electrons between the atoms, as in an electride, count as an atom's unless the density has a maximum there."], "values": {"mean_charges_e": {"Ba": 1.24, "Sr": 1.4, "Ag": -1.28, "Al": 0.75}, "charges_of_unlike_sites_e": {"Ag1": -1.26, "Ag2": -1.18, "Ag3": -1.4, "Al1": 0.14, "Al2": 0.91}, "mean_basin_volumes_Å3": {"Ba": 28.2, "Sr": 21.4, "Ag": 27.7, "Al": 14.5}}, "structure": {"cell": {"a": 5.473, "b": 10.877, "c": 8.758}, "sites": [["Ba", "2a", 0, 0, 0], ["Sr", "2b", 0.5, 0, 0.358], ["Ag", "2a", 0, 0, 0.6036], ["Ag", "4d", 0, 0.1922, 0.3797], ["Ag", "4e", 0.5, 0.1955, 0.9286], ["Al", "2b", 0.5, 0, 0.7447], ["Al", "8f", 0.2501, 0.2076, 0.6554]], "relaxed_in": "r²SCAN", "starting_structure": "a calculated one, made by putting other elements into a structure from the Materials Project or the Crystallography Open Database and relaxing it with the learned potential PET-OMat"}, "ground_state": {"method": "r²SCAN", "program": "our DFT code", "energy_above_hull_meV_per_atom": 6, "magnetic_order": "none"}, "run_times": {"this_property": ["Our DFT code, r²SCAN single point with Bader charges (12 atoms, 360 k-points): 24 s on 16 vCPUs (AMD EPYC)."]}}